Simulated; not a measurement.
{"formula": "Li2PdPb2", "space_group": "Fddd", "property": "Bader charges", "method": {"name": "r²SCAN, with Bader's analysis of the density", "program": "our DFT code", "known_error": "In our tests on over 100 crystals, our DFT code's and VASP's mean charges of an element differed by 0.01 e in the median, and by about 0.3 e at most, in perchlorates, where our DFT code's match a calculation with all the electrons."}, "notes": ["A Bader charge is not an oxidation state: in a salt it's usually smaller, and in an alloy it also counts how the atoms share the space.", "Our own script averages the atoms' charges, and gives any maximum of the density on a bond between two like atoms of a non-metal or metalloid to those atoms.", "Electrons between the atoms, as in an electride, count as an atom's unless the density has a maximum there.", "The values leave out spin–orbit coupling."], "structure": {"origin_choice": 2, "cell": {"a": 6.571, "b": 6.595, "c": 19.868}, "sites": [["Li", "16g", 0.125, 0.125, 0.2966], ["Pd", "8a", 0.125, 0.125, 0.125], ["Pb", "16g", 0.125, 0.125, 0.4457]], "relaxed_in": "r²SCAN", "starting_structure": "a calculated one from the Alexandria database"}, "values": {"mean_charges_e": {"Li": 0.87, "Pd": -1.04, "Pb": -0.35}, "mean_basin_volumes_Å3": {"Li": 4.0, "Pd": 28.4, "Pb": 35.6}}, "ground_state": {"method": "r²SCAN", "program": "our DFT code", "energy_above_hull_meV_per_atom": 5, "magnetic_order": "none"}, "notes_on_the_results": {"notes": ["The remaining notes are on the crystal's structure and ground state.", "The crystal's structure is within 0.1 Å of space group I4_1/amd."]}, "run_times": {"this_property": ["Our DFT code, r²SCAN single point with Bader charges (10 atoms, 432 k-points): 35 s on 4 vCPUs (Intel Xeon)."]}}